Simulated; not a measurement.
{"formula": "IrTe8I5", "space_group": "P-1", "property": "electric field gradients and quadrupole couplings", "method": {"name": "r²SCAN+rVV10", "program": "dft", "known_error": "These runs use's own PAW data, which differ from the ground state's."}, "notes": ["The gradients are for atoms at rest. Vzz is the tensor's principal value of largest size. A coupling is the size of eQVzz/h, for the isotope's tabulated quadrupole moment Q (Stone, IAEA, INDC(NDS)-0833, 2021). A site's number counts its element's sites in the structure's order.", "Spin–orbit coupling is left out, which can move the gradients at and beside Ir, Te and I. In our tests it moved some heavy elements' by next to nothing, and Bi's in Bi₂Se₃ by over half.", "The remaining notes are on the crystal's structure and ground state.", "With spin–orbit coupling a gap in r²SCAN+rVV10 is usually too narrow, so it needn't be nearer the real one than the gap without."], "caution": "Some of these results are doubtful; see the notes after them.", "structure": {"cell": {"a": 9.714, "b": 10.201, "c": 11.39, "alpha": 102.44, "beta": 113.06, "gamma": 92.18}, "sites": [["Ir", "2i", 0.1955, 0.1294, 0.1093], ["Te", "2i", 0.0494, 0.8532, 0.2745], ["Te", "2i", 0.069, 0.9373, 0.879], ["Te", "2i", 0.0772, 0.3186, 0.9839], ["Te", "2i", 0.2167, 0.7228, 0.007], ["Te", "2i", 0.303, 0.3136, 0.3405], ["Te", "2i", 0.31, 0.9375, 0.2351], ["Te", "2i", 0.3903, 0.0259, 0.8199], ["Te", "2i", 0.454, 0.1813, 0.0807], ["I", "2i", 0.0289, 0.4442, 0.3082], ["I", "2i", 0.2102, 0.1312, 0.4966], ["I", "2i", 0.3091, 0.3687, 0.8653], ["I", "2i", 0.379, 0.7721, 0.5699], ["I", "2i", 0.4231, 0.5285, 0.2655]], "relaxed_in": "r²SCAN+rVV10", "starting_structure": "a calculated one from the Materials Project"}, "values": {"sites": {"Ir": {"Vzz_1e21_V_per_m2": 3.99, "asymmetry": 0.67, "Vzz_axis": "at 82° to its shortest bond (to Te)", "isotope": "191Ir", "quadrupole_coupling_size_MHz": 78.7, "highest_NQR_line_MHz": 42.2}, "Te1": {"Vzz_1e21_V_per_m2": 46.4, "asymmetry": 0.92}, "Te2": {"Vzz_1e21_V_per_m2": 50.0, "asymmetry": 0.35}, "Te3": {"Vzz_1e21_V_per_m2": 49.0, "asymmetry": 0.85}, "Te4": {"Vzz_1e21_V_per_m2": 40.7, "asymmetry": 0.49}, "Te5": {"Vzz_1e21_V_per_m2": -74.7, "asymmetry": 0.04}, "Te6": {"Vzz_1e21_V_per_m2": -45.9, "asymmetry": 0.54}, "Te7": {"Vzz_1e21_V_per_m2": -57.3, "asymmetry": 0.55}, "Te8": {"Vzz_1e21_V_per_m2": -47.3, "asymmetry": 0.52}, "I1": {"Vzz_1e21_V_per_m2": 58.3, "asymmetry": 0.41, "isotope": "127I", "quadrupole_coupling_size_MHz": 969, "highest_NQR_line_MHz": 282}, "I2": {"Vzz_1e21_V_per_m2": -34.6, "asymmetry": 0.5, "isotope": "127I", "quadrupole_coupling_size_MHz": 576, "highest_NQR_line_MHz": 166}, "I3": {"Vzz_1e21_V_per_m2": 35.7, "asymmetry": 0.65, "isotope": "127I", "quadrupole_coupling_size_MHz": 593, "highest_NQR_line_MHz": 166}, "I4": {"Vzz_1e21_V_per_m2": 38.2, "asymmetry": 0.82, "isotope": "127I", "quadrupole_coupling_size_MHz": 635, "highest_NQR_line_MHz": 173}, "I5": {"Vzz_1e21_V_per_m2": 73.8, "asymmetry": 0.06, "isotope": "127I", "quadrupole_coupling_size_MHz": 1228, "highest_NQR_line_MHz": 368}}}, "ground_state": {"method": "r²SCAN+rVV10", "program": "dft", "energy_above_hull_meV_per_atom": 5, "magnetic_order": "none"}, "notes_on_the_results": {"notes": ["By Löwdin's projections in the DFT code, Ir's d orbitals hold 8.13 electrons, and dxy + dx²−y² − (dxz + dyz)/2 − dz² is +0.01, with z along the axis of Vzz. These counts move charge from anions to cations, so they compare only between sites with like neighbours, and to about 0.03 electron. A positive imbalance makes Vzz more positive, but uneven p orbitals, which aren't counted, often outweigh it.", "The gradient at Ir is less sure than the known error says.", "Where the asymmetry is near 1, Vzz's sign and axis say little.", "The remaining notes are on the crystal's structure and ground state.", "The ground state's band edges weren't searched for again with spin–orbit coupling, so its gap with that may be too wide.", "In our tests on compounds of Rh, Ir, Pd, Pt or Au with oxygen or a halogen, so narrow a gap in r²SCAN+rVV10 was typically 45 to 65% narrower than HSE06's, which may itself be too wide."]}, "run_times": {"this_property": ["r²SCAN+rVV10 single point with electric field gradients (28 atoms, 48 k-points): 35 s on 16 vCPUs (Intel Xeon).", "r²SCAN+rVV10 single point (28 atoms, 48 k-points): 92 s on 16 vCPUs (AMD EPYC).", "Together these used 34 vCPU-minutes."]}}